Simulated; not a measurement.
{"formula": "Ca2NbN3", "space_group": "Cmc2_1", "property": "spin–orbit splittings at the band edges", "method": {"name": "r²SCAN with spin–orbit coupling", "program": "dft", "known_error": "In our tests on 11 semiconductors with no atom heavier than tellurium, r²SCAN's split-off energies were typically 5% under the measured ones (in Carrier and Wei, arXiv:cond-mat/0403409), while its gaps are usually too narrow, and its spin splittings have had only one test against measurement (Sakano et al., arXiv:1205.3005)."}, "notes": ["The bands, and so the gap, were made self-consistent with spin–orbit coupling, with no atom moved.", "Coordinates of k are in the reciprocal axes of the conventional cell.", "The remaining notes are on the crystal's structure and ground state.", "The gap in r²SCAN is typically 20 to 30% too narrow, by our tests."], "caution": "The crystal's structure or ground state is in some doubt; see the notes after the results.", "values": {"r²SCAN_gap_without_the_coupling_eV": 3.11, "r²SCAN_gap_with_the_coupling_eV": 3.07, "valence_top_at": "near k = (0, 0.44, 0)", "conduction_bottom_at": "near k = (1, 0.28, 0)", "valence_spin_splitting_meV": 6, "conduction_spin_splitting_meV": 76}, "structure": {"cell": {"a": 11.351, "b": 6.727, "c": 5.075}, "sites": [["Ca", "8b", 0.1645, 0.1638, 0], ["Nb", "4a", 0, 0.3402, 0.5336], ["N", "4a", 0, 0.3727, 0.9187], ["N", "8b", 0.1426, 0.191, 0.4792]], "relaxed_in": "r²SCAN", "starting_structure": "a guess, made by putting other elements into a known structure and scaling its cell"}, "ground_state": {"method": "r²SCAN", "program": "dft", "energy_above_hull_meV_per_atom": 0, "magnetic_order": "none"}, "notes_on_the_results": {"notes": ["Without the coupling, neither edge is a threefold level that lies clear of the other bands, so no split-off energy is given.", "Spins at the valence edge: the band's two branches lie 6.3 meV apart. The edge is a valley away from the k-points at which time reversal makes them meet, so it has no linear coefficient.", "Spins at the conduction edge: the band's two branches lie 76 meV apart, with their spins along [1 0 0]. The edge is a valley away from the k-points at which time reversal makes them meet, so it has no linear coefficient. Of such points the band comes nearest to the edge at the zone-boundary point k = (1, 0, 0), 121 meV higher, near which its branches part by 2αk, with α of 0.64 eV Å along [0 1 0] and next to nothing across it.", "The remaining notes are on the crystal's structure and ground state.", "The crystal's relaxation moved far from the starting structure."]}, "run_times": {"this_property": ["r²SCAN+SOC single point with band energies (12 atoms, 48 k-points, with a search for the band edges over many further k-points): 23 s on 16 vCPUs (AMD EPYC)."]}}